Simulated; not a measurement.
{"reaction": "SbMe2(SH) → SbMe2 + SH", "what": "Loss of SH from dimethyl(sulfanyl)antimony as a radical, in the gas", "ligands": {"Me": "methyl", "SH": "sulfanyl"}, "about": "Each species is calculated as one uncharged molecule in vacuum, in its lowest form found, whatever its form in a real solid, liquid or vapour. Molecules are chosen to fill series, and some have never been made.", "series": ["Loss of SH from MMe2(SH) as a radical, in the gas", "Loss of X from SbMe2X as a radical, in the gas", "Loss of SH from Sb(SH)Z2 as a radical, in the gas"], "method": {"program": "The DFT code, in Gaussian basis sets, with all electrons and scalar relativity (X2C).", "structures": "Shapes, conformers and spins were searched with the learned potential OrbMol-v2. The lowest few of each spin were then relaxed in PBE0-D3(BJ), which also gave the harmonic vibrations. That used x2c-TZVPPall on C and H, and the energies' basis on other atoms.", "energies": "Single points on those structures, each with a search for lower electronic states, in x2c-TZVPPall (quadruple zeta from K on) with added diffuse functions, and with no counterpoise correction. Open shells are unrestricted, and so is a singlet where that lowers it. Each species has the spin that is lowest in ωB97M-V, which is the main method. ωB97M(2) is a double hybrid.", "CCSD(T)": "On restricted Hartree–Fock orbitals, in x2c-TZVPPall, plus MP2's change on going to x2c-QZVPPall with added diffuse functions. Hf to Hg instead have cc-pwCVTZ-PP and cc-pwCVQZ-PP, with core potentials. The valence is correlated, with any shells just under it, and the rest is frozen. It isn't extrapolated to a complete basis.", "thermal_terms": "An ideal gas at 1 bar, of rigid rotors with PBE0-D3(BJ)'s unscaled harmonic vibrations. The entropy of modes under about 100 cm⁻¹ is damped by Grimme's formula. Only one conformer counts, so entropies and free energies of floppy molecules are rough. All the methods share these terms, and the spin–orbit shift.", "charges_and_bond_orders": "Intrinsic charges and spin populations come from the DFT code's own form of intrinsic atomic orbitals, and bond orders are Wiberg–Mayer indices in similar orbitals.", "spin_orbit_coupling": "Its shift is that of self-consistent two-component PBE0, in a triple-zeta basis with spin–orbit core potentials on heavy atoms. A light degenerate radical has its first-order lowering instead, and a free F, Cl or Br atom has its hydride's shift plus that lowering (an atom's from the DFT code's built-in PBE atom)."}, "check_against_measurements": "This reaction counts as unchecked, as the check had too few cases like it. On 36 measured main-group bond enthalpies (nearly all to H, halogens or alkyls, and none of them to Ga or In), ωB97M-V is off by a mean of 10 kJ/mol (3.1%), and passes the marks that were set beforehand.", "check_of_the_search": "Of 139 random reactions that were searched again, with 2.5 times the effort and other random starts, 0 of 263 species and 2 of 32 saddles came out over 4 kJ/mol lower. The largest fall in a barrier was 41 kJ/mol (13%). The reaction enthalpies moved by a mean of 0.1 kJ/mol (0.04%). That leaves out 1 whose repeat hadn't ended.", "products_less_reactants": {"enthalpy_at_298_K_kJ_per_mol": {"ωB97M-V": 269.1, "PBE0-D3(BJ)": 271.3, "r²SCAN-D4": 265.3, "ωB97M(2)": 273.3, "CCSD(T)": 265.9}, "agreement": "The 5 values agree on its sign. They span 8 kJ/mol, or 3% of ωB97M-V's.", "its_parts_kJ_per_mol": {"ωB97M-V electronic energy": 279.4, "spin–orbit shift": -2.9, "PBE0-D3(BJ) zero-point energy": -10.4, "heating to 298 K": 3.1}, "PBE0-D3(BJ)_entropy_at_298_K_J_per_mol_K": 144, "ωB97M-V_Gibbs_energy_at_1_bar_kJ_per_mol": {"298 K": 226, "500 K": 196, "700 K": 167}, "D3(BJ)_dispersion's_part_of_PBE0's_value_kJ_per_mol": 9.0}, "the_broken_bond_in_PBE0-D3(BJ)": {"ligand": "SH", "distances_Å": {"Sb–S": 2.434}, "bond_order": 0.93, "relaxed_force_constant_N_per_m": 179, "ligand's_intrinsic_charge_e": -0.28, "ligand's_Bader_charge_e": -0.45, "electronic_energy_to_part_the_unrelaxed_fragments_kJ_per_mol": 281, "their_relaxation_afterwards_kJ_per_mol": {"the rest": -1, "the ligand": 0}}, "ceilings_on_the_rate": {"method": "A rough ceiling, as no path was searched: the equilibrium constant, times the rate at which the two products would rejoin if every collision of hard spheres 5 Å across did so, and at most kT/h. A barrier to rejoining, a change of spin or the need to line up makes the real rate lower, perhaps by powers of ten. It's the forward rate alone, in the high-pressure limit, so a small molecule at a reactor's pressure can be far slower, and a surface far faster. The rates aren't checked against measurements, and an error of 10 kJ/mol changes one 8-fold at 300 °C. The methods share their entropies, whose error can be tenfold too, and isn't in the spread.", "200 °C": {"log10_of_the_rate_per_s": {"ωB97M-V": -12.2, "PBE0-D3(BJ)": -12.5, "r²SCAN-D4": -11.8, "ωB97M(2)": -12.7, "CCSD(T)": -11.9}, "spread_across_methods_in_powers_of_ten": 0.9, "in_ωB97M-V": {"set_by": "the products' parting", "ΔH_kJ_per_mol": 269, "log10_of_the_prefactor_of_exp(−ΔH/RT)_per_s": 17.4}}, "300 °C": {"log10_of_the_rate_per_s": {"ωB97M-V": -7.1, "PBE0-D3(BJ)": -7.3, "r²SCAN-D4": -6.7, "ωB97M(2)": -7.5, "CCSD(T)": -6.8}, "spread_across_methods_in_powers_of_ten": 0.7, "in_ωB97M-V": {"set_by": "the products' parting", "ΔH_kJ_per_mol": 268, "log10_of_the_prefactor_of_exp(−ΔH/RT)_per_s": 17.3}}, "400 °C": {"log10_of_the_rate_per_s": {"ωB97M-V": -3.5, "PBE0-D3(BJ)": -3.6, "r²SCAN-D4": -3.2, "ωB97M(2)": -3.8, "CCSD(T)": -3.2}, "spread_across_methods_in_powers_of_ten": 0.6, "in_ωB97M-V": {"set_by": "the products' parting", "ΔH_kJ_per_mol": 267, "log10_of_the_prefactor_of_exp(−ΔH/RT)_per_s": 17.2}}}, "species": [{"species": "SbMe2(SH)", "name": "dimethyl(sulfanyl)antimony", "formula": "C2H7SSb", "spin": "singlet", "starts_relaxed": {"by the learned potential": 24, "by DFT, until clearly higher": 2}, "in_PBE0-D3(BJ)": {"bonds_to_the_centre": [{"ligand": "Me", "count": 2, "distances_Å": {"Sb–C": 2.152}, "bond_order": 0.94, "relaxed_force_constant_N_per_m": 209, "ligand's_intrinsic_charge_e": -0.23}, {"ligand": "SH", "count": 1, "distances_Å": {"Sb–S": 2.434}, "bond_order": 0.93, "relaxed_force_constant_N_per_m": 179, "ligand's_intrinsic_charge_e": -0.28}], "angles_degrees": {"C–Sb–C": [94], "C–Sb–S": [95]}, "centre's_charge_e": {"intrinsic": 0.74, "Bader": 1.12}, "dipole_moment_D": 1.74, "highest_filled_level_eV": -6.89, "orbital_gap_eV": 6.02, "zero_point_energy_kJ_per_mol": 214.2, "entropy_at_298_K_J_per_mol_K": 373, "strongest_harmonic_infrared_bands_[cm⁻¹,km/mol]": [[343, 26], [527, 34], [799, 19], [840, 21], [3059, 18]], "atoms_Å": "Sb 0.000 0.000 0.000; C 1.602 -1.427 -0.161; H 2.472 -0.949 -0.607; H 1.287 -2.265 -0.782; H 1.860 -1.788 0.835; C -1.467 -1.486 0.516; H -1.268 -1.852 1.523; H -2.461 -1.042 0.484; H -1.415 -2.314 -0.190; S -0.522 -0.002 -2.377; H -0.575 1.334 -2.470"}}, {"species": "SbMe2", "name": "dimethylantimony", "formula": "C2H6Sb", "spin": "doublet", "⟨S²⟩_in_ωB97M-V": 0.754, "starts_relaxed": {"by the learned potential": 16, "by DFT, until clearly higher": 1}, "in_PBE0-D3(BJ)": {"bonds_to_the_centre": [{"ligand": "Me", "count": 2, "distances_Å": {"Sb–C": 2.16}, "bond_order": 0.97, "relaxed_force_constant_N_per_m": 205, "ligand's_intrinsic_charge_e": -0.23}], "angles_degrees": {"C–Sb–C": [93]}, "centre's_charge_e": {"intrinsic": 0.46, "Bader": 0.7}, "centre's_intrinsic_spin_population": 1.01, "dipole_moment_D": 0.82, "highest_filled_level_eV": -5.53, "orbital_gap_eV": 3.17, "zero_point_energy_kJ_per_mol": 187.7, "entropy_at_298_K_J_per_mol_K": 322, "strongest_harmonic_infrared_bands_[cm⁻¹,km/mol]": [[522, 40], [838, 24], [1455, 16], [3054, 23], [3163, 12]], "atoms_Å": "Sb 0.000 0.000 0.000; C 1.793 -0.312 -1.163; H 2.605 0.291 -0.754; H 2.077 -1.364 -1.120; H 1.621 -0.027 -2.200; C 0.912 -0.697 1.830; H 0.193 -0.646 2.646; H 1.244 -1.728 1.705; H 1.774 -0.073 2.070"}}, {"species": "SH", "name": "sulfanyl radical", "formula": "HS", "smiles": "[SH]", "spin": "doublet", "⟨S²⟩_in_ωB97M-V": 0.753}], "run_times": ["search over shapes, conformers and spins, with the learned potential OrbMol-v2, 3 runs (2 to 11 atoms): 11 to 46 s each on 4 vCPUs (AMD EPYC).", "PBE0-D3(BJ) relaxations and vibrations, in the DFT code, 3 runs (2 to 11 atoms): 5 to 146 s each on 4 vCPUs (AMD EPYC).", "single points in four functionals, with PBE0's charges and bond orders, in the DFT code, 3 runs (2 to 11 atoms): 8 to 90 s each on 4 vCPUs (AMD EPYC).", "PBE0 single points without and with spin–orbit coupling, in the DFT code, 3 runs (2 to 11 atoms): 4 to 20 s each on 4 vCPUs (AMD EPYC).", "CCSD(T) in a triple-zeta basis, and MP2 in a quadruple-zeta one, in the DFT code (11 atoms): 34 s on 16 vCPUs (Intel Xeon).", "CCSD(T) in a triple-zeta basis, and MP2 in a quadruple-zeta one, in the DFT code (9 atoms): 71 s on 8 vCPUs (Intel Xeon).", "CCSD(T) in a triple-zeta basis, and MP2 in a quadruple-zeta one, in the DFT code (2 atoms): 4 s on 4 vCPUs (AMD EPYC).", "PBE0-D3(BJ) single points of the two unrelaxed fragments, in the DFT code (9 atoms): 8 s on 4 vCPUs (AMD EPYC)."]}